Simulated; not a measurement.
{"formula": "Ba2Cu2In", "space_group": "Cmmm", "property": "Bader charges", "method": {"name": "r²SCAN, with Bader's analysis of the density", "program": "our DFT code", "known_error": "In our tests on over 100 crystals, our DFT code's and VASP's mean charges of an element differed by 0.01 e in the median, and by about 0.3 e at most, in perchlorates, where our DFT code's match a calculation with all the electrons."}, "notes": ["A Bader charge is not an oxidation state: in a salt it's usually smaller, and in an alloy it also counts how the atoms share the space.", "Our own script averages the atoms' charges, and gives any maximum of the density on a bond between two like atoms of a non-metal or metalloid to those atoms.", "Electrons between the atoms, as in an electride, count as an atom's unless the density has a maximum there."], "structure": {"cell": {"a": 4.316, "b": 15.774, "c": 4.372}, "sites": [["Ba", "4i", 0, 0.1286, 0], ["Cu", "4j", 0, 0.2891, 0.5], ["In", "2c", 0.5, 0, 0.5]], "relaxed_in": "r²SCAN", "starting_structure": "a calculated one from the Alexandria database"}, "values": {"mean_charges_e": {"Ba": 1.13, "Cu": -0.66, "In": -0.93}, "mean_basin_volumes_Å3": {"Ba": 29.2, "Cu": 24.2, "In": 42.0}}, "ground_state": {"method": "r²SCAN", "program": "our DFT code", "energy_above_hull_meV_per_atom": 97, "magnetic_order": "none"}, "run_times": {"this_property": ["Our DFT code, r²SCAN single point with Bader charges (5 atoms, 576 k-points): 24 s on 4 vCPUs (AMD EPYC)."]}}